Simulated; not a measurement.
{"formula": "C3H7NO2", "space_group": "P2_12_12_1", "property": "relaxed structure and formation energy", "method": {"name": "r²SCAN+rVV10", "program": "dft", "known_error": "On molecular and organic crystals with hydrogen in our tests, none with a Hubbard U, it put 14 formation energies 0.1 eV per atom below their measured enthalpies, and made volumes 5% too small, on average. Its competing phases and elements may have used any of our builds. Put on one zero, their energies agreed within 0.13 meV per atom in nine of ten, but about one magnetic run in fifty ended in another state."}, "notes": ["The hull is built from a list of measured and predicted phases of these elements, in the same method. Most of those were relaxed by a learned potential and then loosely by DFT, which in a few left the potential's cell as it was.", "The formation energy leaves out zero-point energy, which matters with so much hydrogen, and in our tests those of compounds rich in N–H bonds lay 0.06 to 0.19 eV per atom below their measured enthalpies.", "The cohesive energy is relative to free atoms, and not to free molecules.", "An organic compound can lie far above the hull and still keep, since its bonds change only over high barriers.", "The groups are judged by their atoms' distances, and leave out bonds to metals.", "A label such as C1 counts that element's sites, in the structure's order.", "The formation energy is relative to graphite, H₂ molecules, O₂ molecules and N₂ molecules.", "In a crystal of molecules, the gap in r²SCAN+rVV10 was typically 35 to 45% narrower than by G₀W₀ in our tests."], "caution": "Some of these results are doubtful; see the notes after them.", "structure": {"cell": {"a": 6.135, "b": 7.872, "c": 8.65}, "sites": [["C", "4a", 0.0425, 0.096, 0.0967], ["C", "4a", 0.2341, 0.4677, 0.5746], ["C", "4a", 0.1912, 0.0553, 0.2327], ["H", "4a", 0.0766, 0.3481, 0.396], ["H", "4a", 0.0943, 0.6736, 0.3645], ["H", "4a", 0.0849, 0.889, 0.9497], ["H", "4a", 0.1319, 0.1675, 0.0091], ["H", "4a", 0.1997, 0.5682, 0.6579], ["H", "4a", 0.27, 0.3487, 0.6333], ["H", "4a", 0.1298, 0.4963, 0.0004], ["O", "4a", 0.2414, 0.1814, 0.3173], ["O", "4a", 0.2527, 0.9063, 0.2515], ["N", "4a", 0.0385, 0.4395, 0.4781]], "relaxed_in": "r²SCAN+rVV10", "before_relaxation": {"source": "a measured one, of the deuterated compound, from the Crystallography Open Database", "space_group": "P2_12_12_1", "cell": {"a": 6.8, "b": 7.921, "c": 8.587}, "sites": [["C", "4a", 0.0441, 0.0926, 0.1036], ["C", "4a", 0.1714, 0.4646, 0.5949], ["C", "4a", 0.1734, 0.0545, 0.2431], ["H", "4a", 0.046, 0.359, 0.416], ["H", "4a", 0.074, 0.646, 0.365], ["H", "4a", 0.092, 0.898, 0.964], ["H", "4a", 0.104, 0.163, 0.03], ["H", "4a", 0.134, 0.556, 0.67], ["H", "4a", 0.199, 0.354, 0.647], ["H", "4a", 0.215, 0.497, 0.043], ["O", "4a", 0.215, 0.1802, 0.3286], ["O", "4a", 0.2292, 0.9079, 0.2635], ["N", "4a", 0.0117, 0.4376, 0.4808]]}}, "values": {"formation_energy_eV_per_atom": -0.493, "energy_above_hull_meV_per_atom": 116, "cohesive_energy_eV_per_atom": 4.34, "band_gap_eV": 5.67, "gap_is_direct": true, "least_direct_gap_eV": 5.67, "density_g_per_cm3": 1.42, "volume_Å3_per_atom": 8.03, "magnetic_order": "none", "covalent_groups_of_non_metals_per_formula_unit": {"C3H7NO2": 1}, "dimensions_of_bonding": 0, "is_polar": false, "nearest_neighbours_Å": {"H–N": 1.04, "C–H": 1.09, "C–O": 1.24}, "neighbours": {"C1": "2 H at 1.09 Å (108° apart), 1 N at 1.48 Å and 1 C at 1.52 Å (N–C–C 111°)", "C2": "3 H at 1.09 Å and 1 N at 1.48 Å", "C3": "2 O at 1.24 and 1.27 Å (126° apart) and 1 C at 1.52 Å", "H1": "1 N at 1.04 Å, facing 1 O at 1.79 Å (N–H···O 154°)", "H2, H4, H5, H6 and H7": "1 C at 1.09 Å", "H3": "1 N at 1.06 Å, facing 1 O at 1.66 Å (N–H···O 172°)", "O1 and O2": "1 C at 1.24 to 1.27 Å", "N": "2 H at 1.04 and 1.06 Å (108° apart) and 2 C at 1.48 Å (C–N–C 113°)"}, "lowest_mixture_of_other_formulas": [{"formula": "NH3·H2O", "space_group": "Pbca", "share_of_atoms": 0.538, "formation_energy_eV_per_atom": -0.675}, {"formula": "H2O", "space_group": "R-3", "share_of_atoms": 0.231, "formation_energy_eV_per_atom": -1.067, "structure_is_from": "the Materials Project"}, {"formula": "C", "share_of_atoms": 0.231}], "energy_above_that_mixture_meV_per_atom": 116}, "measured": ["Measured at 286 K: a = 6.800 Å, b = 7.921 Å and c = 8.587 Å (Trzebiatowska-Gusowska and Gagor, Acta Crystallographica E, 2007; COD 2216860). That crystal had deuterium in place of hydrogen. The relaxed volume is 9.7% smaller. In the measured cell, the relaxed fractional coordinates put the farthest atom 0.69 Å from its measured place.", "Measured: volume 8.11 Å³/atom (60 K, diffraction).", "Measured: volume 8.10 Å³/atom (23 K, diffraction).", "Measured: volume 8.14 Å³/atom (123 K, diffraction)."], "notes_on_the_results": {"notes": ["DFT reaches this structure both by itself and after a learned potential has taken the relaxation's first steps. No distortion of lower symmetry was looked for, except any that an order of spins or orbitals brings, so the crystal may be unstable against one.", "The crystal's relaxation moved far from the starting structure.", "Its volume ends 10% smaller and its cell's a ends 10% shorter than in the measured structure from which it began. The calculation leaves out thermal and zero-point expansion.", "The strongest bonds, judged by their lengths, form separate C₃H₇O₂N groups, and the shortest contact between those is H–O at 1.66 Å. Between atoms other than H it is O–N at 2.71 Å.", "Another structure of this formula, a measured one (COD 4501605) in space group Pna2_1, made of separate C₃H₇O₂N molecules whose atoms are bonded differently, lies 41 meV per atom below the crystal. That structure has a formation energy of −0.534 eV per atom and 7.7 Å³ per atom, and is listed with 52 atoms in its primitive cell. On its own mesh of k-points, that structure's gap is 5.6 eV in r²SCAN+rVV10.", "No moments survive from a start with parallel spins.", "The band gap is direct, at Γ. The valence bands are as high at a point near k = (0, 0, 0.17), to within 0.01 eV. Here k is in the reciprocal axes of the conventional cell."]}, "run_times": {"relaxation_and_ground_state": ["The learned potential PET-MAD, first guess at the structure, which DFT may not use (52 atoms): 19 s on 4 vCPUs (AMD EPYC).", "r²SCAN+rVV10 single point, 2 runs (52 atoms, 24 k-points, spin-polarised): 13 to 18 s each on 16 vCPUs (Intel Xeon).", "r²SCAN+rVV10 relaxation, 5 runs (52 atoms): from 7 s (16 k-points, 3 steps) to 52 s (3×3×3 k-mesh, 12 steps) on 16 vCPUs (Intel Xeon), summing to 2.0 min.", "r²SCAN+rVV10 single point with band energies, 2 runs (52 atoms, 24 k-points): 7 s (bands at 4 k-points) and 34 s (bands at 58 k-points) on 16 vCPUs.", "Together these used 53 vCPU-minutes."]}}